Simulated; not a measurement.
{"formula": "C16H15ClN2O2S", "space_group": "P-1", "property": "orbital make-up of the electronic states", "method": {"name": "r²SCAN+rVV10, with Löwdin's projections of the states", "program": "our DFT code", "known_error": "In our tests on 61 crystals, our DFT code and VASP agreed within 0.05 eV on a centre and 1 point on a share nine times in ten, but another choice of orbitals often changes a share by 10 to 60% of itself, and typically moves a centre by 0.1 eV, or by 0.3 for an early metal's d and 0.7 for a metal's p."}, "notes": ["Our DFT code projects the states on free atoms' orbitals, made orthogonal by Löwdin's method, and our own script averages over energy, so counts and shares are approximate.", "A shell's centre is the mean energy of the middle 80% of its filled states, over all its element's atoms, and its marks are the means around their 10% and 90% points. Its count includes its share of the bonds, so a formally empty shell has one too.", "Energies are from the valence-band top, and states are counted down to −12 eV. A shell may have gaps between its marks, so its centre is a mean and needn't be a level. Weight in a distant band can pull a mark far out, and the centre too.", "The shares of the highest filled and the lowest empty state are means over any states that are degenerate with them. Those within 0.3 eV can differ, since a flatter band nearby can outweigh that state.", "The rest of the states lies in shells that aren't named, such as most elements' outer s, or in no orbital, as between the atoms.", "The remaining notes are on the crystal's structure and ground state.", "In a crystal of molecules, the gap in r²SCAN+rVV10 was typically 35 to 45% narrower than by G₀W₀ in our tests."], "caution": "Some of these results are doubtful; see the notes after them.", "values": {"filled_shells": {"C 2p": {"electrons_per_atom": 2.7, "centre_eV": -4.6, "lower_mark_eV": -8.9, "upper_mark_eV": -0.7}, "H 1s": {"electrons_per_atom": 0.6, "centre_eV": -5.5, "lower_mark_eV": -9.4, "upper_mark_eV": -2.8}, "O 2p": {"electrons_per_atom": 4.8, "centre_eV": -3.78, "lower_mark_eV": -7.5, "upper_mark_eV": -1.2}, "N 2p": {"electrons_per_atom": 3.6, "centre_eV": -4.98, "lower_mark_eV": -10.2, "upper_mark_eV": -1.0}, "S 3p": {"electrons_per_atom": 3.8, "centre_eV": -3.37, "lower_mark_eV": -7.5, "upper_mark_eV": -0.7}, "Cl 3p": {"electrons_per_atom": 5.1, "centre_eV": -3.11, "lower_mark_eV": -6.4, "upper_mark_eV": -1.3}}, "shares_within_0.3_eV_of_the_valence_band_top_percent": {"C 2p": 71, "N 2p": 12, "S 3p": 7, "Cl 3p": 6, "O 2p": 3, "H 1s": 1, "the rest": 1}, "shares_within_0.3_eV_of_the_conduction_band_bottom_percent": {"C 2p": 66, "O 2p": 10, "N 2p": 9, "S 3p": 7, "H 1s": 2, "Cl 3p": 1, "the rest": 5}, "shares_of_the_highest_filled_state_percent": {"C 2p": 59, "N 2p": 19, "Cl 3p": 9, "S 3p": 8, "O 2p": 4, "the rest": 1}, "shares_of_the_lowest_empty_state_percent": {"C 2p": 65, "O 2p": 10, "N 2p": 9, "S 3p": 8, "H 1s": 3, "Cl 3p": 1, "the rest": 6}}, "structure": {"cell": {"a": 7.138, "b": 9.092, "c": 11.898, "alpha": 84.54, "beta": 85.32, "gamma": 71.79}, "sites": [["C", "2i", -0.001, 0.0151, 0.2362], ["C", "2i", 0.0165, 0.2774, 0.515], ["C", "2i", 0.0226, 0.9107, 0.1416], ["C", "2i", 0.0464, 0.9137, 0.3451], ["C", "2i", 0.0693, 0.1794, 0.612], ["C", "2i", 0.1515, 0.7164, 0.5392], ["C", "2i", 0.2134, 0.9075, 0.4003], ["C", "2i", 0.2514, 0.7663, 0.0027], ["C", "2i", 0.2685, 0.8093, 0.4974], ["C", "2i", 0.2808, 0.5586, 0.8816], ["C", "2i", 0.2808, 0.437, 0.819], ["C", "2i", 0.4009, 0.5586, 0.2672], ["C", "2i", 0.4036, 0.4373, 0.2045], ["C", "2i", 0.4517, 0.8019, 0.5537], ["C", "2i", 0.438, 0.6228, 0.8727], ["C", "2i", 0.4423, 0.3789, 0.7453], ["H", "2i", 0.0973, 0.0864, 0.221], ["H", "2i", 0.1063, 0.3498, 0.4814], ["H", "2i", 0.1543, 0.9097, 0.7604], ["H", "2i", 0.193, 0.6382, 0.6142], ["H", "2i", 0.1988, 0.1758, 0.6553], ["H", "2i", 0.1598, 0.3882, 0.8279], ["H", "2i", 0.3038, 0.9794, 0.3658], ["H", "2i", 0.3094, 0.9208, 0.101], ["H", "2i", 0.2768, 0.6041, 0.3262], ["H", "2i", 0.4178, 0.8527, 0.6357], ["H", "2i", 0.3833, 0.0723, 0.86], ["H", "2i", 0.4493, 0.2828, 0.6962], ["H", "2i", 0.4833, 0.0928, 0.1109], ["H", "2i", 0.4603, 0.1358, 0.4981], ["H", "2i", 0.4569, 0.3182, 0.43], ["O", "2i", 0.1066, 0.1457, 0.8777], ["O", "2i", 0.4792, 0.9919, 0.1464], ["N", "2i", 0.2, 0.874, 0.0819], ["N", "2i", 0.4179, 0.7402, 0.9418], ["S", "2i", 0.1001, 0.6551, 0.9789], ["Cl", "2i", 0.2127, 0.3565, 0.2239]], "relaxed_in": "r²SCAN+rVV10", "starting_structure": "a measured one from the Crystallography Open Database"}, "ground_state": {"method": "r²SCAN+rVV10", "program": "our DFT code", "energy_above_hull_meV_per_atom": 194, "magnetic_order": "none"}, "notes_on_the_results": {"notes": ["What a shell has below the lowest energy that is counted, as in the 2s bands of N, O and F, is left out, so its count can be short. That limit may run through a band here, so the marks and centres of N 2p may depend on it.", "The remaining notes are on the crystal's structure and ground state.", "Its volume ends 5% smaller than in the measured structure from which it began. The calculation leaves out thermal and zero-point expansion."]}, "run_times": {"this_property": ["Our DFT code, r²SCAN+rVV10 single point with density of states (74 atoms, 36 k-points, 280-point k-mesh for the density of states): 4.5 min on 16 vCPUs (Intel Xeon)."]}}